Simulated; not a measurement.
{"formula": "C14H10N2O6V", "space_group": "P-1", "property": "effective masses", "method": {"name": "r²SCAN+rVV10 without spin–orbit coupling or phonons, as the bare bands' conductivity masses, averaged over each edge's carriers at 300 K", "program": "The DFT code and BoltzTraP2 26.3.1"}, "notes": ["A carrier's mass is the harmonic mean over directions.", "The distance to the next band is the least at one k-point, among the states within 0.1 eV of the edge.", "A density-of-states mass is that of one band with both spins which would hold as many carriers.", "The moments are held in their order, which a real crystal may have lost at 300 K. Another order, even of nearly the same energy, can halve or double a heavy mass.", "Values are capped at 50 mₑ. A heavier mass is only rough, and the interpolation's noise can make it far too light.", "Coordinates of k are in the reciprocal axes of the conventional cell.", "The remaining notes are on the crystal's structure and ground state.", "Without a U, the gap in r²SCAN+rVV10 of a compound with moments on an open d shell can be several times too narrow.", "r²SCAN+rVV10 can choose the wrong magnetic order, or give one to a crystal that really has none."], "caution": "Some of these results are doubtful; see the notes after them.", "structure": {"cell": {"a": 7.525, "b": 9.655, "c": 9.609, "alpha": 90.54, "beta": 73.84, "gamma": 82.01}, "sites": [["N", "2i", 0.0514, 0.1556, 0.1876], ["N", "2i", 0.1778, 0.6825, 0.5914], ["H", "2i", 0.0923, 0.7504, 0.1762], ["H", "2i", 0.1588, 0.229, 0.5823], ["H", "2i", 0.1906, 0.5335, 0.9476], ["H", "2i", 0.2502, 0.1341, -0.0098], ["H", "2i", 0.2882, 0.8726, 0.9766], ["H", "2i", 0.2761, 0.6579, 0.8544], ["H", "2i", 0.2888, 0.4881, 0.4925], ["H", "2i", 0.3799, 0.0788, 0.3825], ["H", "2i", 0.5147, 0.5786, 0.2835], ["H", "2i", 0.5158, 0.835, 0.2686], ["V", "2i", 0.0098, 0.3962, 0.2333], ["C", "2i", 0.0484, 0.0564, 0.7028], ["C", "2i", 0.0557, 0.9094, 0.7041], ["C", "2i", 0.0803, 0.8637, 0.1793], ["C", "2i", 0.1693, 0.0778, 0.0769], ["C", "2i", 0.1674, 0.116, 0.5829], ["C", "2i", 0.1801, 0.8226, 0.5863], ["C", "2i", 0.1891, 0.9315, 0.069], ["C", "2i", 0.2885, 0.0324, 0.4721], ["C", "2i", 0.2962, 0.599, 0.4845], ["C", "2i", 0.2991, 0.8836, 0.4709], ["C", "2i", 0.3869, 0.3593, 0.0643], ["C", "2i", 0.3874, 0.3231, 0.2207], ["C", "2i", 0.4213, 0.6506, 0.3677], ["C", "2i", 0.422, 0.7927, 0.3598], ["O", "2i", 0.0562, 0.4452, 0.7065], ["O", "2i", 0.1593, 0.6172, 0.8959], ["O", "2i", 0.2186, 0.3987, 0.0532], ["O", "2i", 0.2257, 0.3372, 0.3124], ["O", "2i", 0.4636, 0.7159, 0.7513], ["O", "2i", 0.4693, 0.6514, 0.0341]], "relaxed_in": "r²SCAN+rVV10", "starting_structure": "a measured one from the Crystallography Open Database"}, "values": {"electron_mass_mₑ": 8.8, "electron_masses_by_direction_mₑ": {"at 10° from [1−10]": 5.2, "at 22° from [11−1]": 7.9, "at 5° from [111]": 48}, "electron_density_of_states_mass_mₑ": 6.5, "effective_density_of_conduction_states_at_300_K_per_cm3": 4.2e+20, "conduction_bottom_at": "near k = (0.3, 0.38, 0.25)", "distance_to_the_next_conduction_band_of_its_spin_eV": 0.0, "distance_to_the_conduction_bottom_of_the_other_spin_eV": 0.14, "hole_mass_mₑ": 45, "hole_masses_by_direction_mₑ": {"at 8° from [01−1]": 27, "at 8° from the normal to the bc plane": 45, "at 5° from [011]": "over 50"}, "hole_density_of_states_mass_mₑ": 8.7, "effective_density_of_valence_states_at_300_K_per_cm3": 6.4e+20, "valence_top_at": "zone-boundary point k = (0.5, 0.5, 0.5)", "distance_to_the_next_valence_band_of_its_spin_eV": 0.0, "distance_to_the_valence_top_of_the_other_spin_eV": 1.1}, "ground_state": {"method": "r²SCAN+rVV10", "program": "dft", "energy_above_hull_meV_per_atom": 185, "magnetic_order": "ferromagnetic", "kind_of_order_is_decided_in_this_method": false}, "notes_on_the_results": {"notes": ["Holes, whose edge lies at the zone-boundary point k = (0.5, 0.5, 0.5): 26.7 mₑ at 8° from [01−1], 45.1 at 8° from the normal to the bc plane and 130 at 5° from [011], with a harmonic mean of 44.5. Their density-of-states mass, that of one band with both spins which would hold as many carriers as all their valleys do, is 8.66 mₑ. At the edge's own wavevector, the next band of its spin lies 0.07 eV lower. Among the states within 0.1 eV of the edge, that vertical distance falls to zero. The other spin's edge lies about 1.10 eV lower.", "The gap of these bands, 1.73 eV, is well under HSE06's, 3.38, but HSE06 can overstate the gaps of such compounds, so either may be the nearer.", "The remaining notes are on the crystal's structure and ground state.", "The magnetic order is undecided, since the lowest states are too close to rank with confidence.", "The gap depends on the order: in r²SCAN+rVV10 and on the same k-points, another state, with opposed spins and no net moment, has a gap that is 0.09 eV wider."], "on_the_method": {"known_error": "We have no test on magnets or on crystals of molecules or on bands as narrow as its electrons' and holes', whose masses depend strongly on the functional, and whose real carriers often hop as small polarons."}}, "run_times": {"this_property": ["r²SCAN+rVV10 single point with band energies, 6 runs (66 atoms, 60 k-points, spin-polarised): from 27 s (bands at 1 k-point) to 3.4 min (bands at 289 k-points) on 16 vCPUs, summing to 10 min.", "BoltzTraP2, band interpolation and Boltzmann transport (66 atoms, 10 bands, 572 irreducible k-points): 9 s on 4 vCPUs (Intel Xeon).", "Together these used 2.7 vCPU-hours."]}}